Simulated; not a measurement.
{"formula": "Rb2CeNb2O7", "space_group": "Cmcm", "property": "relaxed structure and formation energy", "method": {"name": "r²SCAN+U (U = 1 eV on Ce)", "program": "dft", "known_error": "On oxides and halides of Ce and uranium in our tests, it missed measured formation enthalpies by 0.04 eV per atom on average."}, "notes": ["A learned potential took the relaxation's first steps, and DFT finished it. No distortion of lower symmetry was looked for, except any that an order of spins or orbitals brings, so the crystal may be unstable against one.", "The hull is built from a list of measured and predicted phases of these elements, in the same method. Most of those were relaxed by a learned potential and then loosely by DFT, which in a few left the potential's cell as it was.", "The energies of the metals with a U, and of O₂, F₂ and Cl₂, each have a shift that is fitted to measured formation enthalpies.", "The states at the Fermi level are averaged over about 0.1 eV.", "A label such as O1 counts that element's sites, in the structure's order.", "The formation energy is relative to bcc Rb, Ce's fitted energy, bcc Nb and O₂'s fitted energy.", "Our list of phases has no other structure of this formula, so none was compared.", "r²SCAN+U can choose the wrong magnetic order, or give one to a crystal that really has none."], "caution": "Some of these results are doubtful; see the notes after them.", "values": {"formation_energy_eV_per_atom": -2.99, "energy_above_hull_meV_per_atom": 0, "band_gap_eV": 0.0, "states_at_fermi_level_per_eV_per_atom": 0.12, "unenhanced_sommerfeld_coefficient_mJ_per_K2_per_mol_of_atoms": 0.28, "density_g_per_cm3": 5.58, "volume_Å3_per_atom": 15.1, "magnetic_order": "antiferromagnetic", "kind_of_order_is_decided_in_this_method": false, "net_moment_μB_per_formula_unit": 0.0, "dimensions_of_bonding": 3, "is_polar": false, "nearest_neighbours_Å": {"Nb–O": 1.84, "Ce–O": 2.48, "Rb–O": 2.81}, "neighbours": {"Rb": "7 O at 2.81 to 3.04 Å [2 more O at 3.40 Å]", "Ce": "11 O at 2.48 to 2.85 Å [1 more O at 3.23 Å]", "Nb": "6 O at 1.84 to 2.11 Å [NbO₆ octahedron, uneven bonds, angles 81 to 100°]", "O1": "2 Nb at 2.11 Å (162° apart) and 3 Ce (1 at 2.48 and 2 at 2.85 Å)", "O2": "2 Nb at 2.02 Å (174° apart), 2 Ce at 2.79 Å and 2 Rb at 3.04 Å", "O3": "2 Nb at 2.06 Å (153° apart) and 2 Ce at 2.61 Å", "O4": "1 Nb at 1.84 Å and 5 Rb at 2.81 to 2.98 Å"}, "shortest_distances_of_other_pairs_Å": {"Ce–Nb": 3.49, "Rb–Nb": 3.54, "Rb–Rb": 3.85, "Ce–Ce": 3.94}, "lowest_mixture_of_other_formulas": [{"formula": "RbNbO3", "space_group": "P-1", "share_of_atoms": 0.312, "formation_energy_eV_per_atom": -2.817, "structure_is_from": "the Materials Project"}, {"formula": "Ce3NbO7", "space_group": "Cmcm", "share_of_atoms": 0.306, "formation_energy_eV_per_atom": -3.674, "structure_is_by_analogy": true}, {"formula": "Rb3NbO4", "space_group": "Pnma", "share_of_atoms": 0.194, "formation_energy_eV_per_atom": -2.433, "structure_is_from": "Alexandria"}, {"formula": "Rb3Nb5O10", "space_group": "Amm2", "share_of_atoms": 0.188, "formation_energy_eV_per_atom": -2.62, "structure_is_from": "our own calculations"}], "energy_above_that_mixture_meV_per_atom": -23}, "structure": {"cell": {"a": 22.418, "b": 5.701, "c": 5.672}, "sites": [["Rb", "8g", 0.1921, 0.2331, 0.25], ["Ce", "4c", 0, 0.2395, 0.25], ["Nb", "8g", 0.093, 0.7485, 0.25], ["O", "4c", 0, 0.8053, 0.25], ["O", "8e", 0.088, 0, 0], ["O", "8e", 0.4281, 0, 0], ["O", "8g", 0.175, 0.7219, 0.25]], "relaxed_in": "r²SCAN+U (U = 1 eV on Ce)", "before_relaxation": {"source": "a guess, made by putting other elements into another crystal's structure, and relaxing or resizing it with learned potentials", "space_group": "Cmcm", "cell": {"a": 22.584, "b": 5.726, "c": 5.712}, "sites": [["Rb", "8g", 0.1926, 0.2301, 0.25], ["Ce", "4c", 0, 0.2398, 0.25], ["Nb", "8g", 0.0931, 0.7482, 0.25], ["O", "4c", 0, 0.8175, 0.25], ["O", "8e", 0.0904, 0, 0], ["O", "8e", 0.4302, 0, 0], ["O", "8g", 0.1753, 0.7147, 0.25]]}}, "notes_on_the_results": {"notes": ["Through its 11 O, Ce shares faces with 2 Ce and 6 Nb, edges with 2 Ce and 2 Nb, and corners with 2 Ce. Through its 6 O, Nb shares faces with 3 Ce, an edge with 1 Ce, and corners with 5 Nb (Nb–O–Nb 153 to 174°). That count leaves out Rb.", "The relaxed crystal is itself among the listed phases, one built by analogy with a form of Rb₂LaNb₂O₇.", "The magnetic order is undecided, since the lowest states are too close to rank with confidence.", "Occupations of the f shells' natural orbitals, out of 1 for each spin, with U = 1 eV on Ce: Ce, majority 1.00, 0.06, 0.03, 0.02 × 2, 0.01 × 2 and minority 0.02 × 4, 0.01 × 3.", "The electrons with a U may settle in several states, and this is the lowest that a search found in this cell. The orbitals with a U have less symmetry than the starting structure, and the atoms were free to follow. The moment on Ce is the spin alone, without the orbital moment, which opposes the spin and is usually larger.", "Its Fermi level lies about 1.2 eV above a gap of about 0.3 eV, with 2 electrons between them for every 24 atoms.", "The crystal comes out as a metal with its U, which suits insulators: a U favours moments, and an order of charges or orbitals that would open a gap can be missed."]}, "run_times": {"relaxation_and_ground_state": ["The learned potential PET-MAD, first guess at the structure, which DFT may not use (24 atoms): 14 s on 4 vCPUs (AMD EPYC).", "r²SCAN+U single point, 8 runs (24 atoms): from 96 s (48 k-points, light settings) to 4.5 min (32 k-points, spin-polarised) on 4 vCPUs (Intel Xeon), summing to 25 min.", "r²SCAN+U single point, 13 runs (spin-polarised, light settings): from 33 s (24 atoms, 48 k-points) to 3.3 min (48 atoms, 30 k-points) on 16 vCPUs, summing to 20 min.", "r²SCAN+U search for the lowest filling of the orbitals, 2 runs (24 atoms, 9 k-points, spin-polarised, light settings): 94 s to 3.1 min each on 4 vCPUs (Intel Xeon).", "r²SCAN+U relaxation, 5 runs (spin-polarised): from 8.6 min (24 atoms, 100 k-points, 8 steps) to 54 min (48 atoms, 140 k-points, 4 steps) on 16 vCPUs (Intel Xeon), summing to 1.9 h.", "r²SCAN+U single point with band energies (24 atoms, 280 k-points, bands at 180 k-points, spin-polarised): 8.9 min on 16 vCPUs (Intel Xeon).", "Together these used 39 vCPU-hours."]}}